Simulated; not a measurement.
{"material": "amorphous SiO₂/largely crystalline HfO₂ with an oxide layer of Li, at 10.9×10¹⁴ cations/cm²", "family": "thinner and thicker dipole layers between amorphous silica and largely crystalline hafnia", "design": {"dopant": "Li", "codopant": null, "share": 50, "cations": 12}, "added_cations_1e14_per_cm2": {"Li": 10.88}, "method": "Learned potentials made this structure. NEP89 quenched the two films, and PET-MAD relaxed them, and then, with every mass set to 25 u, melted the middle of the stack at 5000 K, held it at 3200 K for 4.5 ps, cooled it to 1400 K in 9 ps and then to 100 K, and relaxed it. r²SCAN at 500 eV (PAW, Γ point, dipole correction) then relaxed it for up to 12 steps, towards 0.12 eV/Å. Atoms tagged 0 stayed where the potentials put them, and those tagged 2 moved as one body. The undoped stacks' and crystalline oxides' values were calculated beforehand in the DFT code, with the same PAW files. A threshold shift is the vacuum step of a blank, which is the same stack with a layer of HfO₂, less this stack's. The blank's layer has as many cations as this one. What HSE06 adds to the blank is taken from a blank with eight. No cell was tested for whether bonds still join the silica to the hafnia.", "check_against_measurements": "At this dose the method failed its check. With La, Al and Y, mean shifts from the blank were 0.37 V off, where predicting no shift gives 0.29, though the three came out in the measured order. From the stack with no layer, which wasn't the check's zero, they were 0.20 V off. The measured values were interpolated or scaled from other doses, and the other elements and quantities are unchecked at this one. No measured shift was compared for Li.", "limits": "There is no silicon channel, gate metal or fixed charge, and the layer was put at the interface by hand. The potentials have no explicit long-range electrostatics. PET-MAD's energies favour large dipoles more than r²SCAN's do, so it probably exaggerates differences between layers. The slab's free faces can set its gap. The melt's height is fixed by an assumed volume for each oxide, which the added thickness mostly repeats.", "note": "This is one small glass. Its step scatters from glass to glass by 0.6 to 1.2 V, depending on the layer, so only the mean of many is a prediction. A state's shares are as the DFT code divides it among the atoms, and another division would give other shares.", "zero_of_the_shifts": "The blank only adds HfO₂ to HfO₂, which should shift nothing, yet its vacuum step lies 0.41 ± 0.05 V from that of the stack with no layer, for an unknown cause. So the zero of these shifts is unsure by about that much, and those from the blank were mostly more negative than the measured ones.", "threshold_shift_of_all_cells_V": {"mean": -1.073, "standard_error": 0.085, "cells": 125, "mean_from_the_stack_with_no_layer": -0.671}, "r2SCAN": {"vacuum_step_hafnia_less_silica_eV": -0.924, "slab_gap_eV": 4.533, "highest_filled_state_shares": {"O": 0.94, "Si": 0.01, "Hf": 0.01, "Li": 0.03}, "lowest_empty_state_shares": {"O": 0.4, "Si": 0.0, "Hf": 0.6, "Li": 0.0}, "threshold_shift_V": -1.058, "largest_force_left_eV_per_angstrom": 0.11, "dopants": {"Li": {"effective_coordination_number": 2.93, "oxygen_bond_angstrom": 1.921, "share_of_its_oxygens_on_Si": 0.83, "share_of_its_oxygens_on_Hf": 0.39}}, "Si_O_Si_bridges": 41, "oxygens_on_one_Si": 14, "O_O_bonds": 0}, "structure_from_the_learned_potentials": {"cell_angstrom": [10.5, 10.5, 28.0], "elements": "O O O O Si O Si O O O O O Si O O Si Si Si O Si Si O O O Si O Si O O Si O O O Si O O O O O Si Si O O Si O O O O O Si Si O O O O O O Si Si O Si O O O Si Si O O Si O O Si O O Hf Hf O O O O O O O O O Hf Hf O Hf O Hf Hf Hf Hf O O Hf O Hf O O O O O O O O Hf Hf O Hf Hf Hf O O O Hf O O O O O O Hf O Hf O O O O O O Hf Hf O O O Hf O O O O Hf Hf Li Li O Li Li Li Li Li O Li Li Li O O Li O O Li", "tags": "101100001101111010111001000011101101111100010001011101000000111001010010112112121122211212111222212212111212222211222221211211111212212111122212111111111111111111", "positions_angstrom": [[4.076, 8.713, 9.668], [8.443, 6.073, 7.929], [3.2, 5.003, 15.302], [5.01, 9.549, 11.899], [9.724, 2.888, 8.411], [2.887, 0.908, 8.115], [4.263, 3.494, 7.083], [10.034, 6.24, 5.919], [0.727, 9.061, 10.265], [10.093, 2.941, 12.338], [4.219, 4.968, 6.416], [9.195, 6.498, 10.422], [3.502, 1.799, 9.365], [5.558, 6.537, 10.061], [9.55, 6.404, 12.9], [7.697, 0.242, 5.94], [2.851, 2.042, 12.372], [8.454, 5.959, 6.296], [9.038, 0.548, 11.978], [10.003, 6.925, 14.473], [2.639, 3.657, 14.634], [3.634, 6.554, 8.278], [2.22, 6.694, 6.113], [3.044, 3.555, 13.0], [1.938, 1.7, 7.029], [7.77, 4.581, 5.706], [6.352, 8.117, 6.2], [4.83, 7.526, 6.056], [7.423, 4.656, 9.822], [5.057, 9.825, 10.312], [7.582, 2.632, 11.987], [3.028, 2.708, 6.327], [8.899, 8.891, 9.133], [8.786, 5.39, 9.326], [8.655, 2.882, 7.223], [9.261, 2.071, 9.775], [6.547, 0.142, 13.687], [9.389, 5.563, 15.16], [2.647, 2.102, 10.747], [8.96, 2.056, 11.413], [7.491, 9.409, 8.583], [9.236, 10.458, 5.497], [0.541, 7.594, 8.014], [0.241, 2.361, 13.738], [6.641, 9.567, 5.468], [3.904, 3.24, 8.675], [10.012, 4.357, 9.045], [6.63, 9.76, 9.914], [6.643, 8.289, 7.783], [4.048, 7.027, 9.765], [6.278, 5.273, 10.832], [1.555, 1.398, 13.191], [7.672, 0.173, 7.574], [7.156, 5.988, 12.039], [0.144, 10.117, 7.782], [0.609, 8.67, 5.613], [5.844, 3.1, 6.912], [0.024, 8.908, 8.862], [0.727, 7.261, 6.414], [7.322, 1.73, 5.388], [8.46, 6.946, 11.826], [1.049, 7.088, 14.096], [2.979, 6.674, 10.912], [1.306, 0.767, 5.856], [0.179, 10.134, 6.151], [4.981, 10.397, 13.32], [0.671, 2.4, 7.829], [5.191, 4.263, 11.343], [3.73, 6.478, 6.68], [7.495, 7.1, 5.654], [4.702, 0.855, 9.905], [7.357, 3.101, 6.294], [7.74, 8.876, 18.659], [10.469, 0.066, 16.942], [7.544, 7.086, 22.184], [1.132, 3.579, 18.563], [1.018, 3.598, 14.476], [8.691, 1.836, 22.612], [2.472, 8.847, 18.764], [9.018, 3.588, 20.799], [7.924, 3.55, 16.806], [10.445, 8.835, 18.884], [3.441, 5.333, 22.609], [1.044, 3.584, 20.606], [1.004, 8.836, 22.564], [1.273, 0.071, 18.445], [9.201, 1.809, 17.013], [8.693, 8.834, 22.612], [6.573, 3.553, 18.423], [6.292, 3.588, 20.599], [3.934, 8.868, 17.337], [4.002, 1.732, 17.201], [1.325, 7.093, 18.458], [7.544, 3.586, 22.185], [3.447, 8.84, 22.608], [6.251, 8.838, 22.553], [4.883, 8.838, 21.079], [7.664, 5.261, 18.694], [10.135, 8.837, 21.09], [3.446, 1.837, 22.608], [9.288, 8.322, 14.975], [3.763, 3.586, 20.791], [0.042, 7.083, 16.986], [2.745, 0.012, 16.907], [7.75, 1.809, 18.575], [3.767, 7.087, 20.799], [10.454, 3.535, 16.997], [4.883, 1.838, 21.078], [7.546, 0.085, 22.185], [1.002, 1.838, 22.567], [10.134, 1.837, 21.091], [2.296, 3.585, 22.189], [6.671, 0.091, 18.491], [9.618, 1.781, 14.748], [9.016, 7.09, 20.794], [6.246, 5.337, 22.556], [2.296, 7.086, 22.189], [6.293, 7.085, 20.597], [1.045, 7.089, 20.605], [5.154, 5.396, 18.921], [3.766, 0.089, 20.792], [2.423, 5.153, 18.307], [5.178, 8.857, 18.937], [2.301, 0.086, 22.19], [4.11, 9.792, 14.493], [6.638, 7.079, 18.49], [4.994, 3.598, 17.044], [10.405, 1.783, 18.906], [5.198, 1.806, 18.928], [0.999, 5.341, 22.557], [5.268, 7.158, 16.952], [8.689, 5.339, 22.608], [4.88, 5.336, 21.081], [4.059, 5.497, 17.17], [6.25, 1.839, 22.552], [7.945, 0.044, 16.696], [2.786, 7.217, 16.901], [9.133, 5.288, 17.159], [8.014, 7.053, 17.01], [9.019, 0.086, 20.799], [1.045, 0.085, 20.609], [6.294, 0.086, 20.599], [9.193, 8.777, 17.098], [10.13, 5.34, 21.084], [6.459, 10.341, 15.532], [7.939, 1.455, 13.546], [2.437, 2.014, 18.411], [2.329, 8.505, 10.786], [1.01, 6.567, 12.303], [8.45, 9.374, 13.701], [2.331, 6.714, 15.177], [2.593, 0.32, 14.963], [4.257, 1.313, 12.745], [5.797, 2.658, 11.89], [9.759, 9.53, 11.311], [7.389, 10.068, 11.742], [10.417, 5.346, 18.94], [5.282, 0.094, 16.969], [8.841, 4.632, 13.496], [8.278, 8.492, 12.038], [3.163, 2.334, 15.414], [3.576, 4.986, 11.713]]}, "structure_after_r2SCAN": {"cell_angstrom": [10.5, 10.5, 28.0], "elements": "O O O O Si O Si O O O O O Si O O Si Si Si O Si Si O O O Si O Si O O Si O O O Si O O O O O Si Si O O Si O O O O O Si Si O O O O O O Si Si O Si O O O Si Si O O Si O O Si O O Hf Hf O O O O O O O O O Hf Hf O Hf O Hf Hf Hf Hf O O Hf O Hf O O O O O O O O Hf Hf O Hf Hf Hf O O O Hf O O O O O O Hf O Hf O O O O O O Hf Hf O O O Hf O O O O Hf Hf Li Li O Li Li Li Li Li O Li Li Li O O Li O O Li", "tags": "101100001101111010111001000011101101111100010001011101000000111001010010112112121122211212111222212212111212222211222221211211111212212111122212111111111111111111", "positions_angstrom": [[4.102, 8.74, 9.615], [8.443, 6.073, 7.929], [3.56, 5.106, 15.007], [4.981, 9.506, 11.869], [9.724, 2.888, 8.411], [2.887, 0.908, 8.115], [4.263, 3.494, 7.083], [10.034, 6.24, 5.919], [0.779, 9.091, 10.235], [10.408, 2.975, 12.167], [4.219, 4.968, 6.416], [9.284, 6.583, 10.32], [3.553, 1.775, 9.333], [5.587, 6.596, 10.061], [9.798, 6.475, 12.716], [7.697, 0.242, 5.94], [3.012, 2.013, 12.311], [8.454, 5.959, 6.296], [9.123, 0.661, 12.019], [10.394, 6.97, 14.231], [2.91, 3.757, 14.45], [3.634, 6.554, 8.278], [2.22, 6.694, 6.113], [3.246, 3.547, 12.82], [1.938, 1.7, 7.029], [7.77, 4.581, 5.706], [6.352, 8.117, 6.2], [4.83, 7.526, 6.056], [7.474, 4.722, 9.863], [5.092, 9.825, 10.293], [7.864, 2.894, 12.137], [3.028, 2.708, 6.327], [8.906, 8.901, 9.114], [8.827, 5.422, 9.319], [8.655, 2.882, 7.223], [9.261, 2.084, 9.778], [6.67, 0.191, 13.528], [9.766, 5.634, 14.942], [2.712, 2.007, 10.715], [9.121, 2.169, 11.434], [7.491, 9.409, 8.583], [9.236, 10.458, 5.497], [0.541, 7.594, 8.014], [0.493, 2.465, 13.614], [6.641, 9.567, 5.468], [3.904, 3.24, 8.675], [10.012, 4.357, 9.045], [6.671, 9.736, 9.942], [6.643, 8.289, 7.783], [4.076, 7.064, 9.738], [6.385, 5.406, 10.877], [1.745, 1.397, 13.172], [7.672, 0.173, 7.574], [7.297, 6.193, 12.005], [0.144, 10.117, 7.782], [0.609, 8.67, 5.613], [5.844, 3.1, 6.912], [0.024, 8.908, 8.862], [0.727, 7.261, 6.414], [7.322, 1.73, 5.388], [8.654, 7.071, 11.752], [1.422, 7.075, 13.776], [3.006, 6.714, 10.884], [1.306, 0.767, 5.856], [0.179, 10.134, 6.151], [5.106, 10.353, 13.284], [0.671, 2.4, 7.829], [5.357, 4.385, 11.471], [3.73, 6.478, 6.68], [7.495, 7.1, 5.654], [4.779, 0.845, 9.833], [7.357, 3.101, 6.294], [8.201, 8.978, 18.398], [10.932, 0.175, 16.659], [8.029, 7.183, 21.891], [1.607, 3.681, 18.286], [1.289, 3.706, 14.307], [9.177, 1.933, 22.319], [2.937, 8.928, 18.438], [9.503, 3.684, 20.506], [8.349, 3.656, 16.556], [10.917, 8.93, 18.596], [3.926, 5.429, 22.316], [1.529, 3.68, 20.313], [1.49, 8.932, 22.271], [1.73, 0.169, 18.178], [9.631, 1.911, 16.804], [9.178, 8.931, 22.319], [7.007, 3.665, 18.133], [6.778, 3.685, 20.306], [4.37, 8.981, 16.958], [4.439, 1.852, 16.95], [1.808, 7.182, 18.154], [8.029, 3.683, 21.892], [3.932, 8.936, 22.315], [6.736, 8.934, 22.26], [5.368, 8.935, 20.786], [8.106, 5.368, 18.434], [10.62, 8.933, 20.797], [3.932, 1.933, 22.315], [9.766, 8.408, 14.738], [4.248, 3.683, 20.498], [0.498, 7.161, 16.711], [3.182, 0.158, 16.694], [8.186, 1.897, 18.312], [4.253, 7.184, 20.506], [10.882, 3.624, 16.76], [5.368, 1.935, 20.785], [8.032, 0.182, 21.892], [1.488, 1.934, 22.274], [10.62, 1.934, 20.798], [2.782, 3.682, 21.896], [7.107, 0.172, 18.195], [9.858, 1.909, 14.604], [9.501, 7.186, 20.501], [6.732, 5.434, 22.263], [2.782, 7.183, 21.896], [6.779, 7.182, 20.304], [1.531, 7.186, 20.312], [5.597, 5.501, 18.608], [4.252, 0.186, 20.499], [2.885, 5.25, 17.992], [5.632, 8.964, 18.602], [2.787, 0.182, 21.897], [4.315, 9.678, 14.492], [7.07, 7.192, 18.191], [5.436, 3.702, 16.728], [10.869, 1.877, 18.638], [5.653, 1.912, 18.644], [1.484, 5.437, 22.264], [5.727, 7.248, 16.619], [9.174, 5.436, 22.315], [5.366, 5.432, 20.788], [4.51, 5.602, 16.839], [6.736, 1.936, 22.259], [8.388, 0.108, 16.42], [3.233, 7.317, 16.566], [9.578, 5.383, 16.937], [8.47, 7.16, 16.755], [9.505, 0.183, 20.506], [1.53, 0.182, 20.316], [6.78, 0.182, 20.306], [9.657, 8.868, 16.85], [10.616, 5.436, 20.791], [6.923, 10.313, 15.316], [8.093, 1.567, 13.565], [2.908, 2.13, 18.195], [2.4, 8.603, 10.809], [1.293, 6.573, 11.972], [9.022, 9.59, 13.541], [2.812, 6.881, 14.8], [2.762, 0.396, 14.866], [4.388, 1.272, 12.736], [6.036, 2.842, 12.103], [9.897, 9.71, 11.247], [7.51, 10.113, 11.755], [10.893, 5.447, 18.666], [5.728, 0.228, 16.652], [8.958, 4.713, 13.37], [8.524, 8.617, 11.991], [3.438, 2.459, 15.253], [3.694, 5.047, 11.696]]}, "run_times": ["melt and quench of 2 cells with the learned potential PET-MAD, 64 runs (162 atoms): 2,382 to 5,534 s each on 4 vCPUs (AMD EPYC, Intel Xeon).", "r²SCAN relaxation, 125 runs (162 atoms): 84 to 815 s each on 16 vCPUs (AMD EPYC, Intel Xeon).", "HSE06 single point, 4 runs (162 atoms): 413 to 590 s each on 16 vCPUs (AMD EPYC)."]}